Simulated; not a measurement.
{"formula": "Li2Ag4P6O18·2H2O", "space_group": "P-1", "property": "spin–orbit splittings at the band edges", "method": {"name": "r²SCAN with spin–orbit coupling", "program": "dft", "known_error": "In our tests on 11 semiconductors with no atom heavier than tellurium, r²SCAN's split-off energies were typically 5% under the measured ones (in Carrier and Wei, arXiv:cond-mat/0403409), while its gaps are usually too narrow, and its spin splittings have had only one test against measurement (Sakano et al., arXiv:1205.3005)."}, "notes": ["The bands, and so the gap, were made self-consistent with spin–orbit coupling, with no atom moved.", "The crystal has an inversion, which with time reversal keeps every level twofold, so no band's spins are split.", "Coordinates of k are in the reciprocal axes of the conventional cell.", "The remaining notes are on the crystal's structure and ground state.", "r²SCAN puts Cu's and Ag's filled d levels too high, so such a compound's gap is typically 0.8 to 1.5 eV too narrow, and can close."], "values": {"r²SCAN_gap_without_the_coupling_eV": 2.93, "r²SCAN_gap_with_the_coupling_eV": 2.89, "valence_top_at": "zone-boundary point k = (0.5, 0.5, 0)", "conduction_bottom_at": "Γ", "valence_spin_splitting_meV": 0, "valence_spin_splitting_coefficient_α_eV_Å": 0, "conduction_spin_splitting_meV": 0, "conduction_spin_splitting_coefficient_α_eV_Å": 0}, "structure": {"cell": {"a": 7.591, "b": 7.606, "c": 8.398, "alpha": 72.83, "beta": 74.16, "gamma": 71.95}, "sites": [["Li", "2i", 0.0925, 0.2916, 0.334], ["Ag", "2i", 0.3459, 0.5638, 0.4027], ["Ag", "2i", 0.419, 0.3012, 0.9851], ["H", "2i", 0.2259, 0.0144, 0.1746], ["H", "2i", 0.3783, 0.9953, 0.2673], ["P", "2i", 0.0999, 0.7131, 0.0938], ["P", "2i", 0.2607, 0.7581, 0.7319], ["P", "2i", 0.2635, 0.1731, 0.6726], ["O", "2i", 0.0969, 0.789, 0.8941], ["O", "2i", 0.1121, 0.1709, 0.8475], ["O", "2i", 0.1192, 0.505, 0.1467], ["O", "2i", 0.17, 0.7319, 0.6066], ["O", "2i", 0.1755, 0.2966, 0.5267], ["O", "2i", 0.237, 0.7899, 0.1356], ["O", "2i", 0.2749, 0.0919, 0.2183], ["O", "2i", 0.3196, 0.955, 0.6623], ["O", "2i", 0.43, 0.6105, 0.7867], ["O", "2i", 0.4351, 0.2085, 0.6994]], "relaxed_in": "r²SCAN", "starting_structure": "a calculated one from the Materials Project"}, "ground_state": {"method": "r²SCAN", "program": "dft", "energy_above_hull_meV_per_atom": 15, "magnetic_order": "none"}, "notes_on_the_results": {"notes": ["Without the coupling, neither edge is a threefold level that lies clear of the other bands, so no split-off energy is given."]}, "run_times": {"this_property": ["r²SCAN+SOC single point with band energies (36 atoms, 3×3×3 k-mesh, with a search for the band edges over many further k-points): 52 s on 16 vCPUs (AMD EPYC)."]}}